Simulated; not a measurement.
{"formula": "LaYCoCu", "space_group": "Amm2", "property": "magnetocrystalline anisotropy and orbital moments", "method": {"name": "r²SCAN with spin–orbit coupling, in the projected form, by second variation, summed by tetrahedra", "program": "dft", "known_error": "On 20 ferromagnetic metals in our tests, given their measured structures and orders, it had the measured easy direction for 16 and the anisotropy constant within a factor of two for 10, but another order can reverse its sign. r²SCAN has no unique form for spins that can tilt. On 60 random magnets with small cells, in the DFT code but with smearing, older PAW data and coarser k-meshes, the spin–orbit part in its multicollinear form, which we trust less, differed from the projected form's by a median of 21%, and had the other sign for 6. In the projected form, second variation came within 10% of self-consistent runs for 56 of the 58 of those that had both."}, "notes": ["The anisotropy is for 0 K, and includes the dipolar energy. We haven't tested the orbital moments against measurements.", "The remaining notes are on the crystal's structure and ground state.", "r²SCAN puts the magnetic metals Cr, Fe and Co too low in energy beside many of their compounds, so one that has been made can seem unstable, most of all where that element is among its competing phases.", "r²SCAN can give a metal moments that are too large, or that the real one lacks, and can choose the wrong order."], "structure": {"cell": {"a": 4.461, "b": 3.806, "c": 10.642}, "sites": [["La", "2a", 0, 0, 0], ["Y", "2b", 0.5, 0, 0.2762], ["Co", "2b", 0.5, 0, 0.5752], ["Cu", "2a", 0, 0, 0.7101]], "relaxed_in": "r²SCAN", "starting_structure": "a calculated one from the Alexandria database"}, "values": {"anisotropy_constant_MJ_per_m3": 0.13, "anisotropy_energy_meV_per_magnetic_atom": 0.076, "easy_axis": "c", "hard_axis": "a", "direction_is_clear_of_the_k_point_error": true, "spin_magnetisation_T": 0.07, "orbital_moments_μB": {"spins along c": {"La": -0.02, "Y": 0.003, "Co": 0.065}, "spins along b": {"La": -0.002, "Y": -0.006, "Co": 0.063}}}, "ground_state": {"method": "r²SCAN", "program": "dft", "energy_above_hull_meV_per_atom": 100, "magnetic_order": "ferromagnetic"}, "notes_on_the_results": {"notes": ["Spin–orbit coupling is added to the collinear state by second variation. In r²SCAN the spin moments within atomic spheres are La −0.15, Y −0.15, Co 1.43 μB.", "The easiest direction is c. Spins along b cost 0.076 meV per magnetic atom more, and along a, the hardest, 0.214. The barrier between the first two is K = 0.135 MJ/m³, to within about 0.058 from the k-points and how they are summed.", "In meV per magnetic atom, the energy along b less that along c is made of +0.093 from spin–orbit coupling in second variation with smearing, −0.014 from removing the smearing and −0.003 from the dipolar fields between the atoms (without a sample's shape). Half the change in each element's spin–orbit energy is La +0.133, Y −0.018, Co −0.056, Cu +0.031. That splits what two elements cause together equally between them, and would add up to the first part if second order were exact.", "Orbital moments are means over a site's atoms, projected on orthogonalised (Löwdin) atomic orbitals, in second variation, and positive where parallel to the atom's spin.", "The anisotropy field 2|K|/M would be 5.2 T and the hardness 6.28, but no field, magnetic hardness or energy product is given as a value where μ₀M is under 0.2 T.", "The dipolar part is summed over the spin density of the run without spin–orbit coupling. It leaves out each atom's field on itself, taking an atom to be all the points that lie nearest to it. With touching spheres as the atoms, it would be −0.002 meV per magnetic atom, in place of −0.003.", "In its projected form, r²SCAN sees the spin density only along the direction that is being tested, so a tilt of the spins away from that direction has no exchange field.", "The finest k-mesh has 14,580 points. The directions' energies are summed on it by tetrahedra, which have no smearing but converge more slowly with the k-mesh. The density, the spin and orbital moments and the elements' shares have a Gaussian smearing of 0.1 eV. The PAW data and the cutoff, of 561 eV, are the defaults of the DFT code."]}, "run_times": {"this_property": ["r²SCAN single point (4 atoms, 540 k-points, spin-polarised): 90 s on 4 vCPUs (Intel Xeon).", "NumPy and SciPy, dipolar sum over the spin density: 4 s on 4 vCPUs (Intel Xeon).", "r²SCAN single point with force-theorem magnetic anisotropy, continued from the converged state, 2 runs (4 atoms, 540 k-points, spin-polarised): 8.3 min (4,320-point k-mesh for the non-self-consistent bands) and 20 min (14,580-point k-mesh for the non-self-consistent bands) on 4 vCPUs (Intel Xeon).", "Together these used 2.0 vCPU-hours."]}}